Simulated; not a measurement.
{"formula": "Na2Ni(AsO4)(CO3)", "space_group": "P2_1/m", "property": "a calculation that gave no result", "of": {"calculation": "magnetocrystalline anisotropy", "settings": {"functional": "r2SCAN", "self-consistent": false}}, "method": {"name": "magnetocrystalline anisotropy, for the crystal as relaxed in r²SCAN+U (U = 2.4 eV on Ni)", "program": "dft"}, "notes": ["The remaining notes are on the crystal's structure and ground state.", "In our tests on oxides, the gap in r²SCAN with a U missed measured ones by 0.5 eV on average, and was about as often too wide as too narrow.", "r²SCAN+U can choose the wrong magnetic order, or give one to a crystal that really has none."], "caution": "The crystal's structure or ground state is in some doubt; see the notes after the results.", "structure": {"cell": {"a": 5.137, "b": 6.688, "c": 8.896, "beta": 91.3}, "sites": [["Na", "4f", 0.2317, 0.0082, 0.2611], ["Ni", "2e", 0.2177, 0.25, 0.8457], ["C", "2e", 0.2911, 0.25, 0.577], ["As", "2e", 0.706, 0.25, 0.077], ["O", "2e", 0.0695, 0.25, 0.647], ["O", "2e", 0.2984, 0.25, 0.4378], ["O", "2e", 0.3737, 0.25, 0.0441], ["O", "2e", 0.4879, 0.25, 0.6682], ["O", "2e", 0.8488, 0.25, 0.909], ["O", "4f", 0.2171, 0.5494, 0.8175]], "relaxed_in": "r²SCAN+U (U = 2.4 eV on Ni)", "starting_structure": "a calculated one from the Materials Project"}, "ground_state": {"method": "r²SCAN+U", "program": "dft", "energy_above_hull_meV_per_atom": 40, "magnetic_order": "ferromagnetic", "kind_of_order_is_decided_in_this_method": false}, "notes_on_the_results": {"notes": ["The anisotropy is not settled, since second variation couldn't be solved, and self-consistent runs alone aren't made for an order of so low a symmetry. The finest k-mesh has 48 points, with a smearing of 0.05 eV.", "The remaining notes are on the crystal's structure and ground state.", "The magnetic order is undecided, since the lowest states are too close to rank with confidence.", "The gap depends on the order: in r²SCAN+U and on the same k-points, another state, with opposed spins and no net moment, has a gap that is 0.31 eV wider."]}, "run_times": {"this_calculation": ["r²SCAN single point with force-theorem magnetic anisotropy, stopped by an error (24 atoms, 48 k-points, spin-polarised): 26 s on 16 vCPUs (AMD EPYC).", "r²SCAN single point (24 atoms, 48 k-points, spin-polarised): 15 s on 16 vCPUs (AMD EPYC).", "pymatgen, Ewald sums of magnetic dipoles: 1 s on 4 vCPUs (AMD EPYC).", "Together these used 11 vCPU-minutes."]}}